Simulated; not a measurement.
{"material": "amorphous Si₃₃Ge₃₂S₃₅", "family": "infrared chalcogenide glasses", "design": {"base": "Ge", "second": "Si", "second_percent": 33, "third": "S", "third_percent": 35, "fourth": null, "fourth_percent": 0}, "nominal_atomic_percent": {"Ge": 32.0, "S": 35.0, "Si": 33.0}, "method": "One cell of this glass, which learned potentials quenched from the melt and DFT then relaxed. One cell's values scatter about the glass's. The melts were cooled under a load, which was chosen to bring six trial glasses near their measured densities. So fast a quench leaves more disorder than a real glass has, and the composition may really crystallise or unmix. VASP then calculated the cells in r²SCAN+rVV10 at one k-point, without spin. A cell counts as relaxed if no force is over 0.15 eV/Å. A learned potential proposes how the ions follow a strain or a field, and directions in which it slides are pinned. That can leave one cell's modulus a fifth too high. The moduli are Voigt's averages, an upper bound. Neighbours are counted within 0.4 Å of the sum of their covalent radii but not across four-membered rings, and their means are over the atoms. The mean bond length averages each kind of bond's median. The formation energy is from the elements' crystals and molecules, whose runs had their own cutoff and k-meshes, with no correction. The electrons' responses are plain r²SCAN's. The spectrum is of independent electrons on a finer mesh, with the empty bands raised by HSE06's shift. Tauc's line is fitted where α is 100,000 to 400,000 per cm. The index is at 1550 nm, from that spectrum alone. The index leaves out the defects' absorption, below the Tauc gap or under 0.25 eV in r²SCAN. A nearly gapless cell's index can be a fifth from the others'.", "check_against_measurements": {"summary": "Against measurements on chalcogenide films and glasses, this method's mean error, and its root-mean-square error in a change, were: density 3% low and 4% (32 cases, and 1 with no value); Young's modulus 14% low and 20% (32 cases); index 7% high and 11% (18 cases); dielectric constant κ 4% high and 24% (8 cases, and 2 with no value); Tauc gap 22% low and 29% (27 cases). Over amorphous materials of all sorts, they were 1% high and 2% for 50 bond lengths, and 1% high and 13% for 53 coordination numbers. Between like materials the Tauc gap did no better than predicting no change. There were too few cases to judge dielectric constant κ. No formation energy or thermal conductivity was compared.", "properties": {"density": {"bar": "met", "least_change_taken_as_resolved": "10%"}, "Young's modulus": {"bar": "missed, with an error in a change of 20%, against a bar of 13% and 44% for predicting no change", "least_change_taken_as_resolved": "22%"}, "refractive index": {"bar": "missed, with an error in a change of 11%, against a bar of 3.5% and 22% for predicting no change", "least_change_taken_as_resolved": "13%"}, "mean bond length": {"bar": "missed, with an error in a change of 2.7% among films, against a bar of 2% and 22% for predicting no change", "least_change_taken_as_resolved": "4%"}, "mean coordination number": {"bar": "missed, with an error in a change of 13% (15% among films), against a bar of 10% and 69% for predicting no change", "least_change_taken_as_resolved": "17%"}}, "failed": {"Tauc gap, between like materials": "an error in a change of 29%, against a bar of 9% and 24% for predicting no change"}}, "atoms_in_the_cell": {"Ge": 32, "S": 35, "Si": 33}, "density_g_per_cm3": 3.133, "youngs_modulus_gpa": 52.254, "mean_coordination": 3.26, "mean_bond_length_angstrom": 2.317, "formation_energy_ev_per_atom": -0.168, "refractive_index": 3.13, "tauc_gap_ev": 1.344, "bulk_modulus_gpa": 34.889, "shear_modulus_gpa": 20.895, "hse06_gap_between_levels_at_gamma_ev": 0.654, "failures": ["It gave no response to a field. Its ε∞ was very uneven or far too large, as a level in the gap can make it, and is left out."], "structure_from_the_learned_potential": {"cubic_cell_side_angstrom": 13.254, "positions_angstrom": {"Ge": [[11.762, 8.852, 4.395], [1.452, 0.133, 5.399], [7.12, 7.668, 10.428], [8.746, 4.483, 1.444], [10.15, 2.245, 0.988], [13.074, 7.834, 9.396], [8.646, 11.567, 0.951], [12.226, 9.85, 10.668], [3.333, 12.804, 13.188], [6.477, 13.058, 5.06], [5.481, 10.251, 4.507], [2.535, 1.737, 12.451], [3.595, 2.009, 10.02], [8.514, 9.914, 2.688], [6.401, 4.826, 2.098], [12.955, 6.805, 5.076], [9.797, 6.022, 3.035], [12.441, 11.009, 1.159], [10.748, 12.846, 1.129], [3.12, 3.197, 1.24], [5.066, 2.865, 2.835], [7.705, 1.558, 10.223], [8.465, 11.496, 4.592], [4.414, 9.868, 11.025], [6.458, 8.73, 2.84], [3.144, 9.21, 1.307], [12.754, 2.079, 8.02], [2.643, 10.537, 12.577], [3.512, 10.764, 3.189], [8.412, 10.576, 12.042], [0.176, 10.107, 3.192], [5.692, 0.512, 2.746]], "S": [[1.514, 0.647, 2.999], [10.912, 3.895, 12.12], [1.971, 3.557, 4.962], [4.331, 5.063, 10.123], [12.387, 10.724, 7.28], [13.066, 7.432, 0.586], [9.763, 12.439, 8.727], [13.081, 13.254, 9.482], [3.731, 0.615, 5.696], [10.455, 2.834, 8.759], [3.053, 5.36, 0.564], [6.696, 11.311, 8.944], [12.685, 3.701, 2.661], [2.547, 10.049, 8.229], [1.526, 6.772, 3.681], [4.805, 3.668, 6.748], [5.528, 1.89, 11.444], [10.767, 3.38, 5.462], [0.305, 3.541, 9.646], [7.529, 4.315, 11.182], [10.664, 12.285, 4.666], [8.412, 6.211, 4.823], [0.26, 1.695, 12.702], [2.26, 5.854, 7.575], [10.612, 6.25, 7.419], [4.752, 6.479, 4.891], [8.836, 10.061, 6.362], [10.803, 13.142, 12.037], [6.736, 1.111, 8.128], [1.33, 6.888, 10.814], [3.484, 13.005, 9.411], [7.492, 2.105, 4.998], [7.796, 4.513, 7.563], [8.069, 1.756, 0.138], [5.568, 8.281, 7.679]], "Si": [[1.139, 8.19, 2.132], [5.497, 13.124, 12.227], [12.899, 13.208, 11.698], [5.123, 5.929, 0.374], [5.958, 5.819, 11.375], [9.418, 7.129, 11.049], [1.444, 2.929, 2.993], [3.49, 12.937, 2.272], [6.403, 9.165, 12.142], [9.859, 4.274, 7.186], [3.966, 8.661, 9.039], [6.571, 6.551, 3.771], [10.322, 9.086, 11.92], [3.949, 2.664, 5.077], [5.099, 11.936, 10.228], [11.65, 11.584, 9.111], [11.665, 4.912, 4.179], [0.861, 7.434, 7.118], [4.511, 8.445, 5.788], [10.825, 10.506, 5.814], [1.745, 10.937, 4.759], [2.965, 6.606, 9.465], [0.349, 11.039, 12.275], [7.003, 0.015, 0.788], [8.163, 12.226, 10.23], [9.13, 5.184, 12.365], [11.601, 4.174, 10.097], [10.281, 8.335, 2.648], [11.43, 8.862, 0.721], [6.764, 2.763, 6.836], [2.261, 9.152, 6.272], [5.31, 8.265, 0.814], [11.088, 6.39, 9.53]]}}, "structure_relaxed_by_dft": {"cubic_cell_side_angstrom": 13.234, "positions_angstrom": {"Ge": [[11.704, 8.82, 4.44], [1.577, 0.056, 5.431], [7.142, 7.657, 10.332], [8.772, 4.62, 1.431], [9.963, 2.231, 1.143], [13.067, 7.804, 9.413], [8.616, 11.594, 0.918], [12.183, 9.842, 10.65], [3.289, 12.786, 13.065], [6.387, 12.929, 4.699], [5.342, 10.298, 4.473], [2.539, 1.793, 12.364], [3.651, 2.004, 9.937], [8.487, 10.027, 2.732], [6.412, 4.869, 2.116], [12.938, 6.787, 5.098], [9.845, 6.05, 3.081], [12.441, 11.035, 1.159], [10.724, 12.845, 1.008], [3.096, 3.218, 1.216], [5.037, 2.925, 2.813], [7.789, 1.519, 10.218], [8.529, 11.578, 4.669], [4.414, 9.776, 11.013], [6.435, 8.783, 2.863], [3.113, 9.176, 1.254], [12.854, 2.156, 8.03], [2.619, 10.49, 12.5], [3.416, 10.776, 3.099], [8.381, 10.566, 11.982], [0.139, 10.079, 3.2], [5.547, 0.557, 2.548]], "S": [[1.462, 0.632, 3.002], [10.861, 3.806, 12.151], [2.008, 3.474, 4.98], [4.328, 5.052, 10.164], [12.444, 10.707, 7.273], [12.965, 7.431, 0.586], [9.783, 12.442, 8.683], [13.111, 13.222, 9.458], [3.93, 0.549, 5.6], [10.532, 2.793, 8.723], [3.058, 5.42, 0.623], [6.688, 11.215, 8.896], [12.651, 3.666, 2.669], [2.562, 10.059, 8.223], [1.515, 6.762, 3.661], [4.809, 3.667, 6.749], [5.552, 1.868, 11.398], [10.73, 3.359, 5.426], [0.341, 3.554, 9.753], [7.493, 4.289, 11.268], [10.708, 12.344, 4.747], [8.44, 6.255, 4.864], [0.247, 1.692, 12.69], [2.218, 5.757, 7.589], [10.634, 6.204, 7.459], [4.734, 6.558, 4.796], [8.854, 10.052, 6.357], [10.769, 13.159, 11.944], [6.753, 1.058, 8.172], [1.389, 6.921, 10.835], [3.444, 12.952, 9.449], [7.358, 1.939, 5.024], [7.808, 4.448, 7.554], [7.89, 1.867, 0.375], [5.588, 8.305, 7.649]], "Si": [[1.105, 8.174, 2.114], [5.468, 13.065, 12.122], [12.882, 13.199, 11.66], [5.129, 5.974, 0.385], [5.976, 5.852, 11.374], [9.396, 7.114, 11.045], [1.447, 2.916, 2.994], [3.361, 12.936, 2.168], [6.424, 9.093, 12.132], [9.872, 4.236, 7.187], [3.955, 8.621, 9.006], [6.626, 6.607, 3.774], [10.279, 9.078, 11.905], [4.026, 2.664, 5.053], [5.092, 11.844, 10.17], [11.66, 11.588, 9.081], [11.689, 4.89, 4.203], [0.864, 7.368, 7.131], [4.482, 8.456, 5.819], [10.86, 10.52, 5.855], [1.731, 10.873, 4.767], [2.977, 6.569, 9.446], [0.336, 11.021, 12.235], [6.932, 13.208, 0.704], [8.137, 12.192, 10.167], [9.142, 5.17, 12.324], [11.596, 4.13, 10.142], [10.217, 8.391, 2.673], [11.356, 8.881, 0.732], [6.74, 2.699, 6.889], [2.239, 9.111, 6.3], [5.306, 8.291, 0.845], [11.082, 6.35, 9.58]]}}, "run_times": ["melt and quench on a learned NEP in LAMMPS, and an anneal on PET-MAD-S 1.6, 6 runs (100 atoms): 815 to 875 s each on 4 vCPUs (Intel Xeon).", "r²SCAN+rVV10 relaxation in VASP, 6 runs (100 atoms): 230 to 757 s each on 16 vCPUs (AMD EPYC, Intel Xeon).", "r²SCAN response to a field in VASP, 4 runs (100 atoms): 865 to 2,689 s each on 16 vCPUs (AMD EPYC, Intel Xeon).", "r²SCAN+rVV10 force constants in VASP, 4 runs (100 atoms): 304 to 633 s each on 16 vCPUs (AMD EPYC, Intel Xeon).", "r²SCAN+rVV10 elastic constants in VASP, 6 runs (100 atoms): 510 to 1,136 s each on 16 vCPUs (AMD EPYC, Intel Xeon).", "HSE06 levels in VASP, 4 runs (100 atoms): 85 to 141 s each on 16 vCPUs (AMD EPYC, Intel Xeon).", "r²SCAN optical spectrum in VASP, 4 runs (100 atoms): 322 to 593 s each on 16 vCPUs (AMD EPYC, Intel Xeon)."]}